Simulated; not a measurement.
{"formula": "Mn2Ni3Pd3", "space_group": "Pmmm", "property": "relaxed structure and formation energy", "method": {"name": "r²SCAN", "program": "dft", "known_error": "On magnetic metals in our tests, it missed measured formation enthalpies by 0.08 eV per atom and volumes by 2% on average. Its competing phases and elements may have used any of our builds. Put on one zero, their energies agreed within 0.13 meV per atom in nine of ten, but about one magnetic run in fifty ended in another state."}, "notes": ["A learned potential took the relaxation's first steps, and DFT finished it. No distortion of lower symmetry was looked for, except any that an order of spins or orbitals brings, so the crystal may be unstable against one.", "The hull is built from a list of measured and predicted phases of these elements, in the same method. Most of those were relaxed by a learned potential and then loosely by DFT, which in a few left the potential's cell as it was.", "In our tests the cohesive energies of 22 transition metals missed by 0.4 eV per atom on average, and a compound carries its elements' errors in proportion.", "The states at the Fermi level are averaged over about 0.1 eV.", "A label such as Ni1 counts that element's sites, in the structure's order.", "The formation energy is relative to antiferromagnetic δ-Mn (lower in r²SCAN than its usual form), ferromagnetic fcc Ni and fcc Pd (ferromagnetic in r²SCAN, unlike the real metal; the moments lower that metal by about 10 meV per Pd atom).", "Our list of phases has no other structure of this formula, so none was compared.", "r²SCAN can give a metal moments that are too large, or that the real one lacks, and can choose the wrong order."], "structure": {"cell": {"a": 3.779, "b": 3.783, "c": 7.337}, "sites": [["Mn", "2q", 0, 0, 0.2433], ["Ni", "1b", 0.5, 0, 0], ["Ni", "2t", 0.5, 0.5, 0.2432], ["Pd", "1d", 0.5, 0, 0.5], ["Pd", "1e", 0, 0.5, 0], ["Pd", "1g", 0, 0.5, 0.5]], "relaxed_in": "r²SCAN", "before_relaxation": {"source": "a calculated one from the Alexandria database", "space_group": "Pmmm", "cell": {"a": 3.783, "b": 3.794, "c": 7.426}, "sites": [["Mn", "2q", 0, 0, 0.2431], ["Ni", "1b", 0.5, 0, 0], ["Ni", "2t", 0.5, 0.5, 0.2435], ["Pd", "1d", 0.5, 0, 0.5], ["Pd", "1e", 0, 0.5, 0], ["Pd", "1g", 0, 0.5, 0.5]]}}, "values": {"formation_energy_eV_per_atom": -0.236, "energy_above_hull_meV_per_atom": 74, "cohesive_energy_eV_per_atom": 4.33, "band_gap_eV": 0.0, "states_at_fermi_level_per_eV_per_atom": 0.57, "unenhanced_sommerfeld_coefficient_mJ_per_K2_per_mol_of_atoms": 1.34, "density_g_per_cm3": 9.58, "volume_Å3_per_atom": 13.11, "magnetic_order": "ferromagnetic", "kind_of_order_is_decided_in_this_method": true, "net_moment_μB_per_formula_unit": 10.87, "dimensions_of_bonding": 3, "is_polar": false, "nearest_neighbours_Å": {"Mn–Ni": 2.6, "Mn–Pd": 2.6, "Ni–Pd": 2.6}, "neighbours": {"Mn": "6 Ni (2 at 2.60 and 4 at 2.67 Å) and 6 Pd (2 at 2.60 and 4 at 2.67 Å) [cuboctahedron]", "Ni1": "4 Mn at 2.60 Å, 4 Ni at 2.60 Å and 4 Pd at 2.67 Å [cuboctahedron]", "Ni2": "6 Pd (2 at 2.60 and 4 at 2.67 Å), 2 Ni at 2.60 Å and 4 Mn at 2.67 Å [cuboctahedron]", "Pd1": "4 Mn at 2.67 Å, 4 Ni at 2.67 Å and 4 Pd at 2.67 Å [cuboctahedron]", "Pd2": "8 Ni (4 at 2.60 and 4 at 2.67 Å) and 4 Mn at 2.60 Å [cuboctahedron]", "Pd3": "4 Ni at 2.67 Å, 4 Mn at 2.67 Å and 4 Pd at 2.67 Å [cuboctahedron]"}, "shortest_distances_of_other_pairs_Å": {"Mn–Mn": 3.57}, "lowest_mixture_of_other_formulas": [{"formula": "Mn7Pd9", "space_group": "I4/mmm", "share_of_atoms": 0.4, "formation_energy_eV_per_atom": -0.521, "structure_is_from": "the Materials Project"}, {"formula": "Ni", "share_of_atoms": 0.375}, {"formula": "MnPd2", "space_group": "Pnma", "share_of_atoms": 0.225, "formation_energy_eV_per_atom": -0.454, "structure_is_from": "the Materials Project"}], "energy_above_that_mixture_meV_per_atom": 74}, "run_times": {"relaxation_and_ground_state": ["The learned potential PET-OMat, first guess at the structure, which DFT may not use (8 atoms): 8 s on 4 vCPUs (Intel Xeon).", "r²SCAN single point, 6 runs (8 atoms, spin-polarised): from 15 s (100 k-points) to 22 s (294 k-points, light settings) on 4 vCPUs (Intel Xeon), summing to 2.0 min.", "r²SCAN single point, 16 runs (spin-polarised): from 12 s (16 atoms, 160 k-points, light settings) to 33 s (16 atoms, 462 k-points) on 16 vCPUs (Intel Xeon), summing to 6.4 min.", "r²SCAN relaxation, 7 runs (spin-polarised): from 17 s (8 atoms, 392 k-points, 5 steps) to 62 s (16 atoms, 462 k-points, 4 steps) on 16 vCPUs (Intel Xeon), summing to 4.5 min.", "r²SCAN single point (8 atoms, 294 k-points, spin-polarised, light settings): 98 s on 4 vCPUs (Intel Xeon).", "r²SCAN single point, 2 runs (16 atoms, 160 k-points, spin-polarised, light settings): 26 to 38 s each on 16 vCPUs (Intel Xeon).", "r²SCAN single point with band energies (8 atoms, 924 k-points, bands at 366 k-points, spin-polarised): 28 s on 16 vCPUs (Intel Xeon).", "Together these used 3.6 vCPU-hours."]}}